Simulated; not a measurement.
{"formula": "CsOH·2H2O", "space_group": "Pca2_1", "property": "point defect", "of": {"defect": "Sr on Cs's site", "site": ["Cs", "4a", 0.154, 0.4028, 0.3882]}, "method": {"name": "DD-RSH-CAM supercell at one k-point, with the atoms held where r²SCAN left them after a search in PBEsol, and corrected for its size", "program": "VASP 6.6.1, with our DFT code for the band gap and the permittivities, and pydefect 0.10.1 for the correction", "known_error": "Seventeen donors' levels were 0.19 eV from measured ones on average, but the six deeper than 0.1 eV were 0.4 off and the worst 1.7."}, "notes": ["Charges from +1 to −1 were calculated, in a supercell of 144 atoms whose images lie 11.3 Å apart. There, at one mean-value k-point, away from Γ, VASP relaxed twelve defect structures with PBEsol, and then, with r²SCAN, the best at each charge that the defect held. A relaxation stops, often at its first step in the second functional, once it is predicted to gain under 4 meV more in the first or 8 meV in the second, and that gain is counted. One that runs out of steps may have up to 50 meV left. The size correction (after Kumagai and Oba) uses a static permittivity of 6.6 to 10.0 by axis. Of two sites it is on the one that is lowest at a charge of +1, by 0.07 eV in PBEsol. Its other charges were started only there, and on another site its levels may differ.", "Only the nearest neighbours are listed, so longer bonds may be left out.", "In our tests on nine oxides of Zn, Cd or main-group metals, DD-RSH-CAM's gap was always wider than the measured one, by 0.7 eV on average. So this gap may be too wide, and levels may lie nearer one edge or both than is given.", "The remaining notes are on the crystal's structure and ground state.", "The gap in r²SCAN is typically 20 to 30% too narrow, by our tests."], "caution": "Some of these results are doubtful; see the notes after them.", "values": {"host_band_gap_eV": 9.42, "stable_charges": [1, 0, -1], "transition_levels": [{"charges": "+1/0", "above_valence_band_eV": 8.11, "below_conduction_band_eV": 1.31}, {"charges": "0/-1", "above_valence_band_eV": 8.39, "below_conduction_band_eV": 1.03}]}, "structure": {"cell": {"a": 13.205, "b": 6.745, "c": 9.038}, "sites": [["Cs", "4a", 0.0797, 0.0623, 0], ["Cs", "4a", 0.154, 0.4028, 0.3882], ["O", "4a", 0.0093, 0.3114, 0.6728], ["O", "4a", 0.0597, 0.6843, 0.7395], ["O", "4a", 0.1255, 0.5251, 0.0047], ["O", "4a", 0.1448, 0.8955, 0.3614], ["O", "4a", 0.197, 0.1921, 0.6934], ["O", "4a", 0.2287, 0.8069, 0.6252], ["H", "4a", 0.0341, 0.7507, 0.2454], ["H", "4a", 0.0439, 0.5447, 0.7108], ["H", "4a", 0.0719, 0.5864, 0.0708], ["H", "4a", 0.108, 0.5795, 0.9071], ["H", "4a", 0.1267, 0.7213, 0.692], ["H", "4a", 0.1232, 0.2265, 0.686], ["H", "4a", 0.1777, 0.8663, 0.4588], ["H", "4a", 0.1962, 0.8669, 0.2844], ["H", "4a", 0.2051, 0.0529, 0.6644], ["H", "4a", 0.2246, 0.707, 0.0889]], "relaxed_in": "r²SCAN", "starting_structure": "a measured one from the Crystallography Open Database"}, "ground_state": {"method": "r²SCAN", "program": "our DFT code", "energy_above_hull_meV_per_atom": 0, "magnetic_order": "none"}, "notes_on_the_results": {"notes": ["VASP then ran DD-RSH-CAM on three of the defect's structures and on the perfect cell, with the atoms held. Those are the states that were stable in r²SCAN or might become so, and the hybrid hasn't tested any other charge. The valence-band top is the perfect cell's highest level, moved by r²SCAN's step from its k-point to the true top, and the gap of 9.4 eV is DD-RSH-CAM's by our DFT code. DD-RSH-CAM's share of exact exchange falls from 100% at short range to 42% at long range, which is the inverse of the crystal's electronic permittivity, and is half way between at 0.4 Å.", "As the Fermi level rises through the gap, the defect's charge goes from +1 to 0, then −1. (+1/0) lies 8.11 eV above the valence-band top and 1.31 eV below the conduction-band bottom. (0/−1) lies 8.39 eV above the valence-band top and 1.03 eV below the conduction-band bottom.", "Counting from the valence-band top, the study from r²SCAN's energies, in HSE06's gap of 6.4 eV, has (+1/0) at 5.92 eV; (0/−1) at 6.14 eV. That puts (+1/0) 0.51 eV and (0/−1) 0.28 eV below HSE06's conduction-band bottom.", "At a charge of +1, it has 6 O at 2.44 to 3.73 Å and 8 H at 2.83 to 3.70 Å, where Cs had 15 H at 2.97 to 3.62 Å and 10 O at 3.00 to 3.60 Å (of which 4 O are now 3.39 to 4.04 Å away and 7 H are now 3.48 to 3.87 Å away), and lies 0.6 Å off the site, and one O atom has moved 1.1 Å towards the defect's site. At a charge of 0, with one unpaired electron and 72% of the atoms' spin on one Sr and two O, it has 4 O at 2.48 to 2.60 Å and 7 H at 2.82 to 3.35 Å, where Cs had 15 H at 2.97 to 3.62 Å and 10 O at 3.00 to 3.60 Å (of which 6 O are now 3.55 to 4.20 Å away and 9 H are now 3.45 to 3.99 Å away), and lies 0.7 Å off the site, and one H atom has moved 1.1 Å off its site. At a charge of −1, it has 4 O at 2.50 to 2.74 Å and 7 H at 2.89 to 3.64 Å, where Cs had 15 H at 2.97 to 3.62 Å and 10 O at 3.00 to 3.60 Å (of which 6 O are now 3.75 to 4.25 Å away and 8 H are now 3.45 to 4.08 Å away), and lies 0.7 Å off the site, and 2 H atoms have moved 0.8 to 0.9 Å off their sites.", "At a charge of 0, DD-RSH-CAM leaves a force of 1.3 eV/Å, net of any in the perfect cell, on an atom, so that state might gain up to some tenths of an eV by relaxing."]}, "run_times": {"this_property": ["Our DFT code, r²SCAN DFPT permittivity and Born charges with their ground state (72 atoms, 12 k-points, further k-points of its own for the field's response): 54 s on 16 vCPUs (Intel Xeon).", "Our DFT code, RPA@r²SCAN dielectric matrix at one q-point with its ground state (72 atoms, 2 k-points, 3,358 empty bands, 100 eV screening cutoff): 6.3 min on 16 vCPUs (Intel Xeon).", "Our DFT code, DD-RSH-CAM single point (72 atoms, 8 k-points): 2.3 min on 32 vCPUs (Intel Xeon).", "Our DFT code, r²SCAN single point (72 atoms, 12 k-points): 23 s on 16 vCPUs (Intel Xeon).", "Our DFT code, HSE06 single point (72 atoms, 8 k-points): 76 s on 32 vCPUs (AMD EPYC).", "Our DFT code, r²SCAN single point with band energies (72 atoms, 32 k-points, bands at 4 k-points): 21 s on 16 vCPUs (Intel Xeon).", "Our DFT code, r²SCAN DFPT Γ-point phonons, permittivity and Born charges with their ground state (72 atoms, 12 k-points, further k-points of its own for the field's response): 4.8 min on 16 vCPUs (Intel Xeon).", "pydefect, finite-size charge corrections, 16 runs: 2 to 4 s each on 4 vCPUs (AMD EPYC), summing to 42 s.", "Its runs, timed or not, include those on the perfect crystal, and the semilocal search for the defect's structures."]}}